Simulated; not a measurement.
{"formula": "TiTe2", "space_group": "P-3m1", "property": "shifts of the vibrations at Γ with pressure", "method": {"name": "harmonic modes at Γ, from force constants by displacements in r²SCAN+rVV10, in cells with 2% less and more volume, with the shape and atoms relaxed", "program": "The DFT code, with our own scripts for the modes and their slopes", "known_error": "In our only test on a metal, Sb, the slope was nearly twice the measured one, while in 14 insulators without moments, half of 62 measured slopes, all under 10 cm⁻¹ per GPa, were met within 0.4."}, "notes": ["A Grüneisen parameter is −d ln ν/d ln V, and a slope is that times the frequency over the bulk modulus, both at zero pressure and 0 K.", "In our tests, two codes' Grüneisen parameters differed by up to 0.15 for lines above 170 cm⁻¹, and mostly by up to 0.4 for those from 90 to 150, and none under 90 was compared. For a line near 90 cm⁻¹ that pressure softens fast, they were −5.9 and −4.4.", "The k-points can move a metal's low modes far: in our tests a denser mesh raised one by half in one metal, and made a large imaginary one real in another.", "The values leave out spin–orbit coupling."], "caution": "Some of these results are doubtful; see the notes after them.", "structure": {"cell": {"a": 3.78, "c": 6.622}, "sites": [["Ti", "1a", 0, 0, 0], ["Te", "2d", "1/3", "2/3", 0.2564]], "relaxed_in": "r²SCAN+rVV10", "starting_structure": "a measured one from the Crystallography Open Database"}, "values": {"highest_mode_slope_cm-1_per_GPa": 8.3, "highest_mode_gruneisen_parameter": 0.87, "least_gruneisen_parameter_of_modes_from_50_cm-1": 0.6, "modes": [{"frequency_cm-1": 103, "symmetry": "Eg", "allowed_in": "Raman", "gruneisen_parameter": 0.6, "slope_cm-1_per_GPa": 2.3, "kinetic_energy_and_motion": "Te 100%"}, {"frequency_cm-1": 147, "symmetry": "A1g", "allowed_in": "Raman", "gruneisen_parameter": 0.8, "slope_cm-1_per_GPa": 4.3, "kinetic_energy_and_motion": "Te 100%"}, {"frequency_cm-1": 170, "symmetry": "Eu", "allowed_in": "infrared", "gruneisen_parameter": 1.43, "slope_cm-1_per_GPa": 8.7, "kinetic_energy_and_motion": "Ti 84%, Te 16%; stretches Ti–Te"}, {"frequency_cm-1": 269, "symmetry": "A2u", "allowed_in": "infrared", "gruneisen_parameter": 0.87, "slope_cm-1_per_GPa": 8.3, "kinetic_energy_and_motion": "Ti 84%, Te 16%; stretches Ti–Te"}], "bulk_modulus_GPa": 28, "percent_change_of_axes_for_1_percent_of_volume": {"a": 0.17, "c": 0.65}}, "measured": ["Measured: bulk modulus 28.6 GPa (1T, CdI2-type trigonal, powder, high-pressure synchrotron XRD)."], "ground_state": {"method": "r²SCAN+rVV10", "program": "dft", "energy_above_hull_meV_per_atom": 0, "magnetic_order": "none"}, "notes_on_the_results": {"notes": ["If it's really a metal, free electrons largely hide the infrared lines.", "A separate calculation of its harmonic spectrum, by frozen waves, found no imaginary mode at its own wavevectors.", "The remaining notes are on the crystal's structure and ground state.", "Only estimates put some other structures of this formula higher, so one may still be lower. They rest on stored DFT results in the DFT code's r²SCAN, shifted by a fit to the scale of the DFT code's r²SCAN+rVV10. Only the shift depends on structures that a learned potential relaxed."]}, "run_times": {"this_property": ["r²SCAN+rVV10 relaxation in a fixed cell, 7 runs (3 atoms, 3,000 k-points): from 5 s (1 step) to 30 s (3 steps) on 16 vCPUs (AMD EPYC), summing to 1.9 min.", "r²SCAN+rVV10 finite-difference Γ-point phonons with their ground state, 3 runs (3 atoms, 2,890 k-points): 26 to 28 s each on 16 vCPUs (AMD EPYC), summing to 82 s.", "Together these used 53 vCPU-minutes."]}}